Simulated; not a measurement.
{"formula": "AgInSe2", "space_group": "I-42d", "property": "a calculation that gave no result", "of": "the gap in a hybrid that is tuned to an exact condition in this crystal", "method": {"name": "an optimally tuned hybrid, starting from the crystal as relaxed in r²SCAN+rVV10", "program": "our DFT code", "in_general": "It is a PBE-based variant of Wing et al.'s hybrid (arXiv:2012.03278). Exact exchange has a share 1/ε∞ at long range. At short range it is tuned until removing an electron from a valence Wannier function costs its level's depth. Elements beyond Ni bring spin–orbit coupling. On 16 simple solids' measured cells, ours missed measured gaps by 0.13 eV on average, 0.4 at worst, allowing for omitted zero-point motion. Quantum ESPRESSO's patched development version 8.0dev_s227 gives the energies, Wannier90 the function, pydefect the images' term and our DFT code the bands. Our own scripts find the share and the function's level and spread, and take spin–orbit coupling and off-mesh edges from a simpler hybrid."}, "notes": ["Its times may leave out other runs that it had begun."], "structure": {"cell": {"a": 6.124, "c": 11.774}, "sites": [["Ag", "4a", 0, 0, 0], ["In", "4b", 0, 0, 0.5], ["Se", "8d", 0.2556, 0.25, 0.125]], "relaxed_in": "r²SCAN+rVV10", "starting_structure": "a measured one from the Crystallography Open Database"}, "notes_on_the_results": {"notes": ["The permittivity in r²SCAN didn't converge, so there is no share of exact exchange to take from it. Its last run gave 8.5 on average, which can't be trusted."]}, "run_times": {"this_calculation": ["Our DFT code, r²SCAN DFPT permittivity and Born charges with their ground state (8 atoms, 200 k-points, 800-point k-mesh for the field's response in a reduced basis): 5.4 min on 16 vCPUs (Intel Xeon).", "Our DFT code, r²SCAN DFPT permittivity and Born charges with their ground state (8 atoms, 800 k-points, 1,920-point k-mesh for the field's response in a reduced basis): 10 min on 32 vCPUs (Intel Xeon).", "Together these used 6.9 vCPU-hours."]}}